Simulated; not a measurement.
{"material": "amorphous Hf₀.₇Nd₀.₃O₁.₃₅N₀.₃₄ on 4H-SiC", "family": "amorphous insulators on GaN and silicon carbide", "design": {"channel": "4H-SiC", "host": "Hf", "guest": "Nd", "share": 0.3, "nitrogen": 0.2}, "what": "one cell of amorphous Hf₀.₇Nd₀.₃O₁.₃₅N₀.₃₄", "formula": "Hf26Nd11N13O49", "method": "Quenched from the melt with the learned potential PET-MAD, which also gave the vibrations, and relaxed with its cell in r²SCAN (our DFT code). The gap with vibrations is from one snapshot, so its difference from the gap at rest is noisy. A gap is at Γ. It passes over one filled level for every 20 anions, and up to as many empty ones that are spread over fewer than ten atoms. The optical permittivity is from r²SCAN in VASP.", "check_against_measurements": {"summary": "Barriers for holes were compared with 18 photoemission values from three groups, mostly of simple oxides on GaN. A change of insulator within one group's values was 0.63 eV off, against 1.03 eV for predicting no change, but among the metal oxides alone it was hardly better than predicting no change. Barriers for electrons failed the same check (1.6 eV off, no better than no change), and oxynitrides, the interface's own dipole and the other properties are unchecked.", "properties": {"barrier for holes": {"bar": "missed, with an error in a change of 0.63 eV, where 0.5 was allowed and predicting no change gives 1.03", "least_change_taken_as_resolved": "0.65 eV"}}, "failed": {"barrier for electrons": "an error in a change of 1.63 eV, against a bar of 0.50 and 1.60 for predicting no change"}}, "known_limit": "Against 12 measured cases on GaN and SiC, ten of this method's conduction edges were within about 0.8 eV, as often high as low. MgO's was about 3 eV too low, and that of an oxide of Al and Ti 1.5 eV too high. So a change in the barrier for electrons between insulators was no better than predicting none. Where our DFT code holds a lanthanide's 4f shell in the core, it uses pslibrary's PAW files with an added f projector. That projector was set by agreement with VASP, so a repeat in VASP isn't wholly independent.", "caveats": ["The learned potential treated Nd as La. DFT has Nd with its 4f shell in the core, so the edges leave out any 4f levels.", "By our own rule, a cell is partly crystallised if its cations' strongest Bragg peak is over half a perfect crystal's. Glassy ones have 0.15 to 0.4 of it, and some lie between.", "The hybrid's gaps of these glasses can miss those of real films by about 2 eV either way. Silica's is 9.9 eV against a measured 8.9 (Afanas'ev and Stesmans, 2000), and MgO's barriers on GaN are 2.3 eV for holes and 0.1 for electrons, against a measured 1.2 and 2.8 (Supardan and colleagues, 2019)."], "quench_ps": 13.8, "partly_crystallised": false, "density_g_cm3": 8.542, "optical_permittivity_zz": 4.699, "gap_ev": {"r2scan": 3.197, "hse06": 4.0, "dielectric_dependent_pbe0": 4.45, "dielectric_dependent_pbe0_with_vibrations": 4.227}, "cations": {"Hf": {"anions_around": 6.154, "median_bond_angstrom": 2.129}, "Nd": {"anions_around": 6.727, "median_bond_angstrom": 2.442}}, "largest_force_left_ev_angstrom": 0.05, "structure_from_learned_potential": {"lattice_angstrom": [[11.288, 0.0, 0.0], [0.0, 11.288, 0.0], [0.0, 0.0, 11.288]], "sites_fractional": [["Hf", 0.0756, 0.853, 0.6924], ["O", 0.2508, 0.7636, 0.3204], ["N", 0.9234, 0.7985, 0.7648], ["Nd", 0.8761, 0.7973, 0.4179], ["Hf", 0.5108, 0.1336, 0.3064], ["Hf", 0.8973, 0.6182, 0.7185], ["Nd", 0.5132, 0.8186, 0.7653], ["Hf", 0.2872, 0.1444, 0.1082], ["O", 0.2072, 0.0325, 0.5236], ["N", 0.5019, 0.75, 0.2905], ["O", 0.7265, 0.7898, 0.1423], ["Hf", 0.1007, 0.5977, 0.4995], ["N", 0.2442, 0.5847, 0.9381], ["O", 0.1248, 0.0205, 0.7508], ["N", 0.209, 0.5188, 0.3684], ["Nd", 0.0368, 0.9692, 0.128], ["Hf", 0.2782, 0.0467, 0.8457], ["N", 0.0838, 0.3871, 0.9109], ["Hf", 0.5647, 0.8598, 0.4428], ["Nd", 0.6359, 0.3509, 0.0899], ["O", 0.3884, 0.7753, 0.056], ["O", 0.5086, 0.5028, 0.1684], ["O", 0.5187, 0.9485, 0.6004], ["O", 0.3947, 0.9411, 0.4006], ["Nd", 0.8277, 0.1685, 0.3387], ["Hf", 0.1383, 0.6269, 0.2215], ["O", 0.8766, 0.2765, 0.0049], ["O", 0.7408, 0.1592, 0.7636], ["Hf", 0.0603, 0.5709, 0.9744], ["Hf", 0.2707, 0.6177, 0.753], ["Hf", 0.0728, 0.3938, 0.7238], ["O", 0.3063, 0.5765, 0.1701], ["Nd", 0.3645, 0.3535, 0.5599], ["O", 0.8489, 0.0514, 0.1732], ["Hf", 0.1739, 0.9142, 0.396], ["Hf", 0.8779, 0.4949, 0.2973], ["O", 0.9625, 0.3225, 0.2633], ["Hf", 0.6374, 0.6463, 0.1998], ["O", 0.6294, 0.9925, 0.3326], ["N", 0.2312, 0.7999, 0.7841], ["Hf", 0.2725, 0.375, 0.9273], ["N", 0.0319, 0.503, 0.1379], ["O", 0.7645, 0.5101, 0.1611], ["O", 0.4471, 0.0237, 0.1638], ["O", 0.4436, 0.9924, 0.8369], ["Nd", 0.7863, 0.9624, 0.7016], ["Hf", 0.03, 0.3216, 0.0838], ["O", 0.2637, 0.2911, 0.3606], ["O", 0.6035, 0.6262, 0.0017], ["N", 0.0804, 0.5784, 0.6917], ["O", 0.344, 0.1574, 0.6916], ["O", 0.0949, 0.7873, 0.5194], ["Hf", 0.3439, 0.415, 0.2515], ["O", 0.5429, 0.4216, 0.6647], ["O", 0.4232, 0.252, 0.1952], ["Hf", 0.5789, 0.5115, 0.8107], ["Hf", 0.3795, 0.6417, 0.4107], ["O", 0.6087, 0.1638, 0.998], ["O", 0.2364, 0.3473, 0.1087], ["O", 0.7038, 0.6213, 0.7458], ["O", 0.0158, 0.9255, 0.3279], ["N", 0.2278, 0.9743, 0.0056], ["O", 0.5108, 0.701, 0.5236], ["O", 0.6831, 0.8941, 0.8729], ["O", 0.6555, 0.2092, 0.2434], ["O", 0.7209, 0.8581, 0.5308], ["Hf", 0.0684, 0.1264, 0.6107], ["O", 0.903, 0.586, 0.9031], ["Hf", 0.0957, 0.3245, 0.4003], ["Hf", 0.3787, 0.8669, 0.2163], ["O", 0.9978, 0.4532, 0.4684], ["Hf", 0.4204, 0.5927, 0.0193], ["N", 0.4714, 0.1883, 0.4712], ["Hf", 0.3893, 0.058, 0.5526], ["O", 0.6812, 0.3732, 0.8763], ["N", 0.0906, 0.7417, 0.0705], ["O", 0.4536, 0.4231, 0.9431], ["Nd", 0.6728, 0.5301, 0.5184], ["O", 0.0084, 0.175, 0.446], ["O", 0.265, 0.4205, 0.7483], ["Nd", 0.5364, 0.1923, 0.8227], ["O", 0.8678, 0.6353, 0.547], ["O", 0.8884, 0.4283, 0.7255], ["O", 0.7695, 0.3971, 0.3955], ["N", 0.3183, 0.1976, 0.9366], ["O", 0.7412, 0.6375, 0.3476], ["O", 0.4517, 0.4811, 0.4], ["N", 0.4428, 0.6316, 0.8146], ["Hf", 0.2306, 0.7956, 0.9682], ["O", 0.9854, 0.2236, 0.735], ["O", 0.9983, 0.6451, 0.3381], ["Hf", 0.8361, 0.2905, 0.8323], ["O", 0.1067, 0.1637, 0.1235], ["O", 0.1485, 0.2996, 0.5804], ["Nd", 0.779, 0.7337, 0.9534], ["O", 0.2294, 0.9898, 0.2434], ["O", 0.2837, 0.6215, 0.5649], ["Nd", 0.6673, 0.0013, 0.0972], ["O", 0.963, 0.9818, 0.593]]}, "structure_after_r2scan": {"lattice_angstrom": [[11.063, -0.262, -0.116], [-0.262, 11.108, -0.058], [-0.116, -0.058, 11.388]], "sites_fractional": [["Hf", 0.0895, 0.8452, 0.6966], ["O", 0.2416, 0.7674, 0.3285], ["N", 0.9424, 0.8021, 0.7877], ["Nd", 0.8732, 0.8155, 0.4597], ["Hf", 0.5338, 0.1329, 0.3067], ["Hf", 0.8928, 0.6227, 0.7332], ["Nd", 0.5382, 0.8113, 0.7422], ["Hf", 0.2914, 0.1398, 0.0997], ["O", 0.2081, 0.0324, 0.5057], ["N", 0.4812, 0.7478, 0.3105], ["O", 0.6566, 0.795, 0.1368], ["Hf", 0.0837, 0.5987, 0.5072], ["N", 0.2461, 0.5806, 0.9373], ["O", 0.1415, 0.0203, 0.7371], ["N", 0.1885, 0.513, 0.3719], ["Nd", 0.0397, 0.9493, 0.1066], ["Hf", 0.2997, 0.0326, 0.8376], ["N", 0.0657, 0.3733, 0.9093], ["Hf", 0.5776, 0.8607, 0.4465], ["Nd", 0.6375, 0.3525, 0.0897], ["O", 0.3975, 0.7727, 0.0621], ["O", 0.5152, 0.5095, 0.1692], ["O", 0.4899, 0.934, 0.5904], ["O", 0.4314, 0.9688, 0.3758], ["Nd", 0.8461, 0.1104, 0.2818], ["Hf", 0.1423, 0.624, 0.2254], ["O", 0.8602, 0.2846, 0.0313], ["O", 0.7445, 0.1526, 0.8015], ["Hf", 0.0572, 0.5652, 0.9711], ["Hf", 0.2749, 0.617, 0.7537], ["Hf", 0.062, 0.392, 0.7003], ["O", 0.3044, 0.5697, 0.174], ["Nd", 0.371, 0.3493, 0.5588], ["O", 0.8389, 0.9992, 0.1024], ["Hf", 0.1504, 0.9158, 0.3831], ["Hf", 0.8841, 0.5017, 0.2698], ["O", 0.9561, 0.3244, 0.2689], ["Hf", 0.631, 0.6539, 0.2354], ["O", 0.6746, 0.0002, 0.3603], ["N", 0.25, 0.8061, 0.7876], ["Hf", 0.2649, 0.3662, 0.9187], ["N", 0.0326, 0.4979, 0.1341], ["O", 0.7891, 0.5885, 0.1543], ["O", 0.4573, 0.0233, 0.1562], ["O", 0.4758, 0.9919, 0.8476], ["Nd", 0.8141, 0.9697, 0.7361], ["Hf", 0.0324, 0.315, 0.087], ["O", 0.2552, 0.286, 0.3548], ["O", 0.6161, 0.6016, 0.9794], ["N", 0.077, 0.5885, 0.7039], ["O", 0.3681, 0.1522, 0.6872], ["O", 0.0906, 0.7908, 0.5175], ["Hf", 0.3463, 0.4075, 0.2521], ["O", 0.5426, 0.4147, 0.6679], ["O", 0.4336, 0.2532, 0.2011], ["Hf", 0.5868, 0.5158, 0.815], ["Hf", 0.3696, 0.6416, 0.4209], ["O", 0.5844, 0.1808, 0.0031], ["O", 0.2398, 0.3382, 0.1015], ["O", 0.7005, 0.6258, 0.7279], ["O", 0.9882, 0.9256, 0.3122], ["N", 0.2358, 0.971, 0.0007], ["O", 0.5068, 0.6963, 0.539], ["O", 0.694, 0.8711, 0.8746], ["O", 0.6818, 0.217, 0.2435], ["O", 0.7124, 0.8672, 0.5872], ["Hf", 0.0661, 0.1203, 0.6018], ["O", 0.89, 0.5799, 0.9104], ["Hf", 0.0908, 0.3225, 0.4042], ["Hf", 0.3803, 0.8691, 0.2215], ["O", 0.0054, 0.4308, 0.5191], ["Hf", 0.4298, 0.5903, 0.0164], ["N", 0.4817, 0.1999, 0.4623], ["Hf", 0.3913, 0.0629, 0.536], ["O", 0.6873, 0.3744, 0.8804], ["N", 0.0934, 0.7368, 0.0689], ["O", 0.4499, 0.4176, 0.9399], ["Nd", 0.6605, 0.5526, 0.5253], ["O", 0.9979, 0.1613, 0.4377], ["O", 0.2556, 0.4179, 0.744], ["Nd", 0.5411, 0.2112, 0.8166], ["O", 0.8785, 0.6346, 0.5539], ["O", 0.8811, 0.4277, 0.7291], ["O", 0.727, 0.4868, 0.3476], ["N", 0.3187, 0.192, 0.9284], ["O", 0.6991, 0.7243, 0.3897], ["O", 0.4448, 0.4828, 0.4051], ["N", 0.449, 0.6327, 0.8153], ["Hf", 0.2418, 0.7906, 0.9687], ["O", 0.9763, 0.215, 0.7218], ["O", 0.9862, 0.6405, 0.3405], ["Hf", 0.8473, 0.2979, 0.8516], ["O", 0.1009, 0.1509, 0.1225], ["O", 0.1597, 0.2833, 0.5772], ["Nd", 0.7861, 0.7307, 0.9938], ["O", 0.2268, 0.9815, 0.2383], ["O", 0.2693, 0.6234, 0.5691], ["Nd", 0.6298, 0.9899, 0.0307], ["O", 0.9618, 0.9655, 0.5925]]}, "run_times": ["r²SCAN and HSE06 on the channel's crystal in our DFT code (8 atoms): 8 s on 16 vCPUs (Intel Xeon).", "melt, quench and vibrations of the glass with PET-MAD, 6 runs (99 atoms): 1,152 to 2,224 s each on 4 vCPUs (AMD EPYC, Intel Xeon).", "r²SCAN relaxation of the glass in our DFT code, 6 runs (99 atoms): 257 to 959 s each on 16 vCPUs (Intel Xeon).", "levels of the glass in our DFT code, once with HSE06 and twice with dielectric-dependent PBE0, 6 runs (99 atoms): 677 to 1,333 s each on 16 vCPUs (Intel Xeon).", "melt and quench of the insulator on the channel with PET-MAD, 10 runs (270 atoms): 769 to 2,527 s each on 16 vCPUs (AMD EPYC, Intel Xeon).", "r²SCAN relaxation of the stack in our DFT code, 10 runs (366 atoms): 341 to 886 s each on 16 vCPUs (Intel Xeon)."]}